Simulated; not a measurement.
{"series": "Exchange of Me in MMe2 with H2O, in the gas", "what_changes": "the central atom, M", "about": "These values are gathered from the members' own records, and the series may have further members that aren't given here. A pair of members is compared in the methods that have both. The methods disagree on it if two put it in opposite orders, each by more than any stated margin, and it's otherwise too close to tell if one is within that margin. Signs are counted likewise. A percentage is null where the mean size is within the margin. Agreement between methods doesn't show that they're right.", "quantities": [{"quantity": "the reaction's enthalpy at 298 K, in kJ/mol", "methods_and_checks": ["Single points, in Gaussian bases, on PBE0-D3(BJ) structures, with shared vibrational and spin–orbit terms. CCSD(T) is in a triple-zeta basis, with MP2's correction to quadruple zeta. A member may never have been made. The check that follows covers only the members that are marked as within it. On 30 measured exchange enthalpies (nearly all the mean, per ligand, of replacing all of a centre's halides, methyls or hydrides with HF or water), ωB97M-V is off by a mean of 5 kJ/mol (11%), and passes the marks that were set beforehand."], "members": [{"member": "MgMe2", "ωB97M-V": -136.4, "PBE0-D3(BJ)": -130.9, "r²SCAN-D4": -142.0, "ωB97M(2)": -137.0, "CCSD(T)": -140.6}, {"member": "ZnMe2", "ωB97M-V": -62.3, "PBE0-D3(BJ)": -59.8, "r²SCAN-D4": -68.7, "ωB97M(2)": -65.1, "CCSD(T)": -61.3}, {"member": "CdMe2", "ωB97M-V": -42.9, "PBE0-D3(BJ)": -39.7, "r²SCAN-D4": -50.8, "ωB97M(2)": -45.4, "CCSD(T)": -40.5}, {"member": "SeMe2", "ωB97M-V": 46.7, "PBE0-D3(BJ)": 50.9, "r²SCAN-D4": 43.5, "ωB97M(2)": 47.5, "CCSD(T)": 54.2}, {"member": "TeMe2", "ωB97M-V": 12.8, "PBE0-D3(BJ)": 18.1, "r²SCAN-D4": 8.3, "ωB97M(2)": 13.2, "CCSD(T)": 19.2}], "agreement": {"margin": 4.0, "all methods": {"on_each_member's_sign": {"agree": 5, "disagree": 0}, "on_each_pair's_order": {"agree": 10, "disagree": 0}}, "PBE0-D3(BJ) against ωB97M-V": {"on_each_member's_sign": {"agree": 5, "disagree": 0}, "on_each_pair's_order": {"agree": 10, "disagree": 0}, "mean_difference": 4.14, "mean_absolute_difference_as_percent_of_the_mean_size": 6.9, "mean_absolute_difference_in_changes_between_members_as_percent_of_their_mean_size": 1.8}, "r²SCAN-D4 against ωB97M-V": {"on_each_member's_sign": {"agree": 5, "disagree": 0}, "on_each_pair's_order": {"agree": 10, "disagree": 0}, "mean_difference": -5.52, "mean_absolute_difference_as_percent_of_the_mean_size": 9.2, "mean_absolute_difference_in_changes_between_members_as_percent_of_their_mean_size": 2.6}, "ωB97M(2) against ωB97M-V": {"on_each_member's_sign": {"agree": 5, "disagree": 0}, "on_each_pair's_order": {"agree": 10, "disagree": 0}, "mean_difference": -0.94, "mean_absolute_difference_as_percent_of_the_mean_size": 2.4, "mean_absolute_difference_in_changes_between_members_as_percent_of_their_mean_size": 2.3}, "CCSD(T) against ωB97M-V": {"on_each_member's_sign": {"agree": 5, "disagree": 0}, "on_each_pair's_order": {"agree": 10, "disagree": 0}, "mean_difference": 2.62, "mean_absolute_difference_as_percent_of_the_mean_size": 7.1, "mean_absolute_difference_in_changes_between_members_as_percent_of_their_mean_size": 6.5}}}, {"quantity": "the saddle point's enthalpy over the separate reactants at 298 K, in kJ/mol", "methods_and_checks": ["Single points, in Gaussian bases, on PBE0-D3(BJ) structures, with shared vibrational and spin–orbit terms. CCSD(T) is in a triple-zeta basis, with MP2's correction to quadruple zeta. A member may never have been made. The check that follows covers only the members that are marked as within it. A check on 9 measured activation energies (of β-hydride elimination from alkyls of B, Al and Ga, and of the decay of SiH4, Si2H6 and GeH4) missed its marks, as only 5 gave a saddle in PBE0. With ωB97M-V added for such saddles, 9 of the same cases give one, and ωB97M-V is off by a mean of 10 kJ/mol (6.3%), and most on Si2H6, whose saddle lies under its products. Its changes between like molecules are 83% off, and too few are clear for a verdict. Any complex of the two reactants isn't calculated here. Where a Lewis acid meets a base such as NH3 or H2O, the barrier from their complex can be higher by 100 kJ/mol or more."], "members": [{"member": "MgMe2", "note": "The saddle lies below the separate reactants, which first bind to each other.", "ωB97M-V": -31.1, "PBE0-D3(BJ)": -40.7, "r²SCAN-D4": -51.3, "ωB97M(2)": -28.2, "CCSD(T)": -31.7}, {"member": "ZnMe2", "ωB97M-V": 80.1, "PBE0-D3(BJ)": 71.3, "r²SCAN-D4": 63.0, "ωB97M(2)": 82.6, "CCSD(T)": 78.1}, {"member": "CdMe2", "ωB97M-V": 84.3, "PBE0-D3(BJ)": 79.5, "r²SCAN-D4": 67.8, "ωB97M(2)": 88.6, "CCSD(T)": 93.0}, {"member": "SeMe2", "ωB97M-V": 349.0, "PBE0-D3(BJ)": 333.9, "r²SCAN-D4": 315.8, "ωB97M(2)": 354.5, "CCSD(T)": 357.2}, {"member": "TeMe2", "ωB97M-V": 253.2, "PBE0-D3(BJ)": 240.9, "r²SCAN-D4": 226.7, "ωB97M(2)": 258.8, "CCSD(T)": 261.9}], "agreement": {"margin": 4.0, "all methods": {"on_each_member's_sign": {"agree": 5, "disagree": 0}, "on_each_pair's_order": {"agree": 10, "disagree": 0}}, "PBE0-D3(BJ) against ωB97M-V": {"on_each_member's_sign": {"agree": 5, "disagree": 0}, "on_each_pair's_order": {"agree": 10, "disagree": 0}, "mean_difference": -10.1, "mean_absolute_difference_as_percent_of_the_mean_size": 6.3, "mean_absolute_difference_in_changes_between_members_as_percent_of_their_mean_size": 2.6}, "r²SCAN-D4 against ωB97M-V": {"on_each_member's_sign": {"agree": 5, "disagree": 0}, "on_each_pair's_order": {"agree": 10, "disagree": 0}, "mean_difference": -22.7, "mean_absolute_difference_as_percent_of_the_mean_size": 14.2, "mean_absolute_difference_in_changes_between_members_as_percent_of_their_mean_size": 4.6}, "ωB97M(2) against ωB97M-V": {"on_each_member's_sign": {"agree": 5, "disagree": 0}, "on_each_pair's_order": {"agree": 10, "disagree": 0}, "mean_difference": 4.16, "mean_absolute_difference_as_percent_of_the_mean_size": 2.6, "mean_absolute_difference_in_changes_between_members_as_percent_of_their_mean_size": 0.9}, "CCSD(T) against ωB97M-V": {"on_each_member's_sign": {"agree": 5, "disagree": 0}, "on_each_pair's_order": {"agree": 10, "disagree": 0}, "mean_difference": 4.6, "mean_absolute_difference_as_percent_of_the_mean_size": 3.5, "mean_absolute_difference_in_changes_between_members_as_percent_of_their_mean_size": 3.3}}}]}